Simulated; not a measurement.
{"formula": "Mg2Pd4Al3", "space_group": "C2/m", "property": "relaxed structure and formation energy", "method": {"name": "r²SCAN", "program": "dft", "known_error": "On alloys and other crystals with few anions or none in our tests, it missed measured formation enthalpies by 0.05 eV per atom and volumes by 1.5% on average. Its competing phases and elements may have used any of our builds. Put on one zero, their energies agreed within 0.13 meV per atom in nine of ten, but about one magnetic run in fifty ended in another state."}, "notes": ["A learned potential took the relaxation's first steps, and DFT finished it. No distortion of lower symmetry was looked for, except any that an order of spins or orbitals brings, so the crystal may be unstable against one.", "The hull is built from a list of measured and predicted phases of these elements, in the same method. Most of those were relaxed by a learned potential and then loosely by DFT, which in a few left the potential's cell as it was.", "In our tests the cohesive energies of 22 transition metals missed by 0.4 eV per atom on average, and a compound carries its elements' errors in proportion.", "The states at the Fermi level are averaged over about 0.1 eV.", "A label such as Pd1 counts that element's sites, in the structure's order.", "The formation energy is relative to hcp Mg, fcc Pd (ferromagnetic in r²SCAN, unlike the real metal; the moments lower that metal by about 10 meV per Pd atom) and fcc Al.", "Our list of phases has no other structure of this formula, so none was compared."], "values": {"formation_energy_eV_per_atom": -0.755, "energy_above_hull_meV_per_atom": 59, "cohesive_energy_eV_per_atom": 4.15, "band_gap_eV": 0.0, "states_at_fermi_level_per_eV_per_atom": 0.32, "unenhanced_sommerfeld_coefficient_mJ_per_K2_per_mol_of_atoms": 0.77, "density_g_per_cm3": 6.6, "volume_Å3_per_atom": 15.51, "magnetic_order": "none", "dimensions_of_bonding": 3, "is_polar": false, "nearest_neighbours_Å": {"Pd–Al": 2.51, "Mg–Pd": 2.68}, "neighbours": {"Mg": "7 Pd (2 at 2.68, 2 at 2.71 and 3 at 2.74 Å) and 7 Al at 2.94 to 3.28 Å", "Pd1": "5 Al at 2.53 to 2.72 Å, 3 Mg (1 at 2.68 and 2 at 2.71 Å) and 4 Pd (1 at 3.06, 1 at 3.11 and 2 at 3.19 Å)", "Pd2": "4 Al (1 at 2.51, 1 at 2.68 and 2 at 2.70 Å), 4 Mg (1 at 2.68 and 3 at 2.74 Å) and 6 Pd at 3.02 to 3.19 Å", "Al1": "8 Pd (2 at 2.68, 4 at 2.70 and 2 at 2.72 Å) and 6 Mg (2 at 3.09 and 4 at 3.17 Å)", "Al2": "5 Pd at 2.51 to 2.64 Å, 2 Al at 2.71 Å and 4 Mg (1 at 2.94, 2 at 2.99 and 1 at 3.28 Å)"}, "lowest_mixture_of_other_formulas": [{"formula": "PdAl", "space_group": "P2_13", "share_of_atoms": 0.444, "formation_energy_eV_per_atom": -0.926, "structure_is_from": "the Materials Project"}, {"formula": "Mg3Pd2Al", "space_group": "Fd-3m", "share_of_atoms": 0.333, "formation_energy_eV_per_atom": -0.647, "structure_is_by_analogy": true}, {"formula": "MgPd2Al", "space_group": "P4/mmm", "share_of_atoms": 0.222, "formation_energy_eV_per_atom": -0.838, "structure_is_from": "Alexandria"}], "energy_above_that_mixture_meV_per_atom": 59}, "structure": {"cell": {"a": 7.588, "b": 4.471, "c": 8.338, "beta": 99.19}, "sites": [["Mg", "4i", 0.3662, 0, 0.2226], ["Pd", "4i", 0.0509, 0, 0.3298], ["Pd", "4i", 0.3172, 0, 0.8972], ["Al", "2a", 0, 0, 0], ["Al", "4i", 0.2694, 0, 0.5927]], "relaxed_in": "r²SCAN", "before_relaxation": {"source": "a calculated one from the Alexandria database", "space_group": "C2/m", "cell": {"a": 7.663, "b": 4.497, "c": 8.368, "beta": 98.69}, "sites": [["Mg", "4i", 0.3664, 0, 0.2239], ["Pd", "4i", 0.0505, 0, 0.3308], ["Pd", "4i", 0.3168, 0, 0.8973], ["Al", "2a", 0, 0, 0], ["Al", "4i", 0.2723, 0, 0.592]]}}, "notes_on_the_results": {"notes": ["No lower state came from starting with parallel spins."]}, "run_times": {"relaxation_and_ground_state": ["The learned potential PET-MAD, first guess at the structure, which DFT may not use (9 atoms): 13 s on 4 vCPUs (AMD EPYC).", "r²SCAN single point, 2 runs (9 atoms): 11 s (256 k-points, light settings) and 12 s (72 k-points, spin-polarised) on 4 vCPUs (AMD EPYC).", "r²SCAN single point, 3 runs (9 atoms): from 9 s (256 k-points, spin-polarised, light settings) to 10 s (605 k-points) on 16 vCPUs (AMD EPYC), summing to 28 s.", "r²SCAN relaxation, 2 runs (9 atoms): 10 s (288 k-points, 5 steps) and 18 s (605 k-points, 6 steps) on 16 vCPUs (AMD EPYC).", "r²SCAN single point with band energies (9 atoms, 324 k-points, bands at 458 k-points): 13 s on 16 vCPUs (AMD EPYC).", "Together these used 21 vCPU-minutes."]}}